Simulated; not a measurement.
{"formula": "Y2HfZrN4", "space_group": "P2/m", "property": "relaxed structure and formation energy", "method": {"name": "r²SCAN", "program": "dft", "known_error": "On compounds other than oxides and halides in our tests, it missed measured formation enthalpies by 0.06 eV per atom and volumes by 1.6% on average. Its competing phases and elements may have used any of our builds. Put on one zero, their energies agreed within 0.13 meV per atom in nine of ten, but about one magnetic run in fifty ended in another state."}, "notes": ["A learned potential took the relaxation's first steps, and DFT finished it. No distortion of lower symmetry was looked for, except any that an order of spins or orbitals brings, so the crystal may be unstable against one.", "The values with spin–orbit coupling rest on a further run, with no atom moved. All the others leave it out.", "The hull is built from a list of measured and predicted phases of these elements, in the same method. Most of those were relaxed by a learned potential and then loosely by DFT, which in a few left the potential's cell as it was.", "In our tests the cohesive energies of 22 transition metals missed by 0.4 eV per atom on average, and a compound carries its elements' errors in proportion.", "The states at the Fermi level are averaged over about 0.1 eV.", "A label such as Y1 counts that element's sites, in the structure's order.", "The formation energy is relative to hcp Y (ferromagnetic in r²SCAN, unlike the real metal; the moments lower that metal by about 40 meV per Y atom), hcp Hf, ω-Zr (lower in r²SCAN than its usual form) and N₂ molecules.", "Our list of phases has no other structure of this formula, so none was compared."], "structure": {"cell": {"a": 5.738, "b": 3.311, "c": 5.803, "beta": 109.23}, "sites": [["Y", "1a", 0, 0, 0], ["Y", "1e", 0.5, 0.5, 0], ["Hf", "1f", 0, 0.5, 0.5], ["Zr", "1g", 0.5, 0, 0.5], ["N", "2m", 0.2391, 0, 0.7273], ["N", "2n", 0.2536, 0.5, 0.2709]], "relaxed_in": "r²SCAN", "before_relaxation": {"source": "a calculated one from the Alexandria database", "space_group": "P2/m", "cell": {"a": 5.765, "b": 3.331, "c": 5.832, "beta": 109.27}, "sites": [["Y", "1a", 0, 0, 0], ["Y", "1e", 0.5, 0.5, 0], ["Hf", "1f", 0, 0.5, 0.5], ["Zr", "1g", 0.5, 0, 0.5], ["N", "2m", 0.2379, 0, 0.7265], ["N", "2n", 0.2519, 0.5, 0.2706]]}}, "values": {"formation_energy_eV_per_atom": -1.977, "energy_above_hull_meV_per_atom": 0, "cohesive_energy_eV_per_atom": 6.91, "band_gap_eV": 0.0, "states_at_fermi_level_per_eV_per_atom": 0.22, "unenhanced_sommerfeld_coefficient_mJ_per_K2_per_mol_of_atoms": 0.52, "density_g_per_cm3": 8.03, "volume_Å3_per_atom": 13.01, "magnetic_order": "none", "formation_energy_with_spin_orbit_eV_per_atom": -1.975, "band_gap_with_spin_orbit_eV": 0.0, "states_at_fermi_level_with_spin_orbit_per_eV_per_atom": 0.22, "dimensions_of_bonding": 3, "is_polar": false, "nearest_neighbours_Å": {"Hf–N": 2.27, "Zr–N": 2.3, "Y–N": 2.41}, "neighbours": {"Y1": "6 N at 2.41 Å, 6 Y at 3.31 Å, 4 Hf at 3.34 Å and 2 Zr at 3.34 Å [YN₆ octahedron, angles 86 to 94°]", "Y2": "6 N (4 at 2.43 and 2 at 2.44 Å), 6 Y at 3.31 Å, 4 Zr at 3.34 Å and 2 Hf at 3.34 Å [YN₆ octahedron, angles 86 to 94°]", "Hf": "6 N at 2.27 Å, 2 Hf at 3.31 Å, 4 Zr at 3.31 Å and 6 Y at 3.34 Å [HfN₆ octahedron, angles 87 to 93°]", "Zr": "6 N at 2.30 Å, 2 Zr at 3.31 Å, 4 Hf at 3.31 Å and 6 Y at 3.34 Å [ZrN₆ octahedron, angles 87 to 93°]", "N1": "2 Hf at 2.27 Å, 1 Zr at 2.30 Å and 3 Y (1 at 2.41 and 2 at 2.43 Å)", "N2": "1 Hf at 2.27 Å, 2 Zr at 2.30 Å and 3 Y (2 at 2.41 and 1 at 2.44 Å)"}, "lowest_mixture_of_other_formulas": [{"formula": "YHfN2", "space_group": "R-3m", "share_of_atoms": 0.5, "formation_energy_eV_per_atom": -1.979, "structure_is_from": "Alexandria"}, {"formula": "YZrN2", "space_group": "R-3m", "share_of_atoms": 0.5, "formation_energy_eV_per_atom": -1.974, "structure_is_from": "Alexandria"}], "energy_above_that_mixture_meV_per_atom": 0}, "notes_on_the_results": {"notes": ["Through its 6 N, Y1 shares edges with 6 Y, 4 Hf and 2 Zr, and corners with 6 Zr. Through its 6 N, Y2 shares edges with 6 Y, 2 Hf and 4 Zr, and corners with 6 Hf. Through its 6 N, Hf shares edges with 6 Y, 2 Hf and 4 Zr, and corners with 6 Y. Through its 6 N, Zr shares edges with 6 Y, 4 Hf and 2 Zr, and corners with 6 Y.", "No lower state came from starting with parallel spins."]}, "run_times": {"relaxation_and_ground_state": ["The learned potential PET-MAD, first guess at the structure, which DFT may not use (8 atoms): 14 s on 4 vCPUs (AMD EPYC).", "r²SCAN single point, 4 runs (8 atoms): from 8 s (324 k-points, light settings) to 28 s (324 k-points, spin-polarised, light settings) on 4 vCPUs, summing to 73 s.", "r²SCAN single point (8 atoms, 864 k-points): 10 s on 16 vCPUs (AMD EPYC).", "r²SCAN relaxation, 2 runs (8 atoms): 13 s (384 k-points, 6 steps) and 13 s (864 k-points, 4 steps) on 16 vCPUs (AMD EPYC).", "r²SCAN single point with band energies (8 atoms, 420 k-points, bands at 540 k-points): 8 s on 16 vCPUs (AMD EPYC).", "r²SCAN single point with density of states (8 atoms, 180 k-points, 1,440-point k-mesh for the density of states): 9 s on 16 vCPUs (AMD EPYC).", "r²SCAN+SOC single point with density of states (8 atoms, 180 k-points, 1,440-point k-mesh for the density of states): 22 s on 16 vCPUs (AMD EPYC).", "Together these used 26 vCPU-minutes."]}}